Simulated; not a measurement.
{"formula": "PdBiSb", "space_group": "P4/nmm", "property": "relaxed structure and formation energy", "method": {"name": "r²SCAN+rVV10", "program": "dft"}, "notes": ["A learned potential took the relaxation's first steps, and DFT finished it. No distortion of lower symmetry was looked for, except any that an order of spins or orbitals brings, so the crystal may be unstable against one.", "The values with spin–orbit coupling rest on a further run, with no atom moved. All the others leave it out. In our tests on four compounds of Pb, formation energies lay 0.12 eV per atom below measured enthalpies on average without the coupling, and 0.03 below with it.", "The hull is built from a list of measured and predicted phases of these elements, in the same method. Most of those were relaxed by a learned potential and then loosely by DFT, which in a few left the potential's cell as it was.", "In our tests the cohesive energies of 22 transition metals missed by 0.4 eV per atom on average, and a compound carries its elements' errors in proportion.", "Without spin–orbit coupling, which lowers free atoms of Tl, Pb, Bi and Po, the cohesive energy is too high.", "The states at the Fermi level are averaged over about 0.1 eV."], "values": {"formation_energy_eV_per_atom": -0.236, "energy_above_hull_meV_per_atom": 53, "cohesive_energy_eV_per_atom": 3.5, "band_gap_eV": 0.0, "states_at_fermi_level_per_eV_per_atom": 0.29, "unenhanced_sommerfeld_coefficient_mJ_per_K2_per_mol_of_atoms": 0.69, "density_g_per_cm3": 9.79, "volume_Å3_per_atom": 24.72, "magnetic_order": "none", "formation_energy_with_spin_orbit_eV_per_atom": -0.211, "band_gap_with_spin_orbit_eV": 0.0, "states_at_fermi_level_with_spin_orbit_per_eV_per_atom": 0.29, "dimensions_of_bonding": 3, "is_polar": false, "nearest_neighbours_Å": {"Pd–Sb": 2.8, "Pd–Bi": 2.98}, "neighbours": {"Pd": "4 Sb at 2.80 Å and 4 Bi at 2.98 Å", "Bi": "4 Pd at 2.98 Å, 2 Sb at 3.33 Å and 4 Bi at 3.34 Å", "Sb": "4 Pd at 2.80 Å, 2 Bi at 3.33 Å and 4 Sb at 3.34 Å"}, "lowest_mixture_of_other_formulas": [{"formula": "PdSb", "space_group": "P6_3/mmc", "share_of_atoms": 0.667, "formation_energy_eV_per_atom": -0.434, "structure_is_from": "the Materials Project"}, {"formula": "Bi", "share_of_atoms": 0.333}], "energy_above_that_mixture_meV_per_atom": 53}, "structure": {"origin_choice": 2, "cell": {"a": 4.722, "c": 6.652}, "sites": [["Pd", "2c", 0.25, 0.25, 0.2734], ["Bi", "2a", 0.75, 0.25, 0], ["Sb", "2b", 0.75, 0.25, 0.5]], "relaxed_in": "r²SCAN+rVV10", "before_relaxation": {"source": "a calculated one from the Alexandria database", "space_group": "P4/nmm", "origin_choice": 2, "cell": {"a": 4.773, "c": 6.732}, "sites": [["Pd", "2c", 0.25, 0.25, 0.2747], ["Bi", "2a", 0.75, 0.25, 0], ["Sb", "2b", 0.75, 0.25, 0.5]]}}, "notes_on_the_results": {"notes": ["The formation energy is relative to fcc Pd (ferromagnetic in r²SCAN+rVV10, unlike the real metal; the moments lower that metal by about 10 meV per Pd atom), rhombohedral Bi and rhombohedral Sb.", "Another structure of this formula, one built by analogy with a form of PtBiSb, in space group P2_13, lies 36 meV per atom below the crystal. That structure has a formation energy of −0.272 eV per atom and 24.1 Å³ per atom, and is listed with 12 atoms in its primitive cell. On its own mesh of k-points, that structure's gap is zero in r²SCAN+rVV10.", "No lower state came from starting with parallel spins.", "Its electrons could fill whole bands, but these overlap the next by at least 1.12 eV."], "on_the_method": {"known_error": "On compounds with a large volume per atom in our tests, it missed measured formation enthalpies by 0.06 eV per atom and volumes by 1.7% on average. Its competing phases and elements may have used any of our builds. Put on one zero, their energies agreed within 0.13 meV per atom in nine of ten, but about one magnetic run in fifty ended in another state."}}, "run_times": {"relaxation_and_ground_state": ["The learned potential PET-MAD, first guess at the structure, which DFT may not use (6 atoms): 11 s on 4 vCPUs (AMD EPYC).", "r²SCAN+rVV10 single point, 5 runs (6 atoms): from 8 s (216 k-points, light settings) to 14 s (576 k-points) on 4 vCPUs (Intel Xeon), summing to 60 s.", "r²SCAN+rVV10 relaxation (6 atoms, 256 k-points, 4 steps): 13 s on 4 vCPUs (Intel Xeon).", "r²SCAN+rVV10 single point with band energies (6 atoms, 294 k-points, bands at 157 k-points): 8 s on 16 vCPUs (Intel Xeon).", "r²SCAN+rVV10 single point with density of states (6 atoms, 108 k-points, 864-point k-mesh for the density of states): 13 s on 4 vCPUs (Intel Xeon).", "r²SCAN+rVV10+SOC single point with density of states (6 atoms, 108 k-points, 864-point k-mesh for the density of states): 17 s on 16 vCPUs (Intel Xeon).", "Together these used 13 vCPU-minutes."]}}